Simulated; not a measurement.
{"formula": "AsTeSe2", "space_group": "P1", "property": "surface energy and band edges", "of": {"face": "(0 1 -1)", "terminations": ["half a plane of Se, with TeSe at 1.40 Å beneath it as cut", "half a plane of Se, with Te at 1.41 Å beneath it as cut"]}, "method": {"name": "r²SCAN+rVV10 on a slab", "program": "dft"}, "notes": ["The cut leaves half of one plane on each side, and a face that ends in a whole plane can have very different values.", "The cut breaks 1.9 As–Se (2.43 Å) bonds per nm², for the two new faces together.", "The slab's two sides differ, so its energy and stress are their means, and any pair of numbers is in the order of the terminations.", "The slab is bare and stoichiometric. A learned potential (PET-OMat) chose its cut and starting positions, from which r²SCAN+rVV10 relaxed it, with its middle held.", "The values leave out spin–orbit coupling.", "The remaining notes are on the crystal's structure and ground state.", "Without spin–orbit coupling, a narrow gap in r²SCAN+rVV10 of a compound of Sb, Te, Hg or Tl can be too wide as well as too narrow."], "caution": "Some of these results are doubtful; see the notes after them.", "values": {"mean_surface_energy_J_per_m2": null, "ionisation_energy_eV": null, "electron_affinity_eV": null}, "structure": {"cell": {"a": 4.731, "b": 6.494, "c": 9.32, "alpha": 83.84, "beta": 103.87, "gamma": 113.53}, "sites": [["As", "1a", 0, 0, 0], ["As", "1a", 0.3457, 0.4919, 0.7896], ["Te", "1a", 0.1882, 0.0903, 0.4046], ["Te", "1a", 0.127, 0.4928, 0.3755], ["Se", "1a", -0.1098, 0.4771, 0.5986], ["Se", "1a", 0.0659, 0.3917, -0.0098], ["Se", "1a", 0.5315, 0.8936, 0.8015], ["Se", "1a", 0.7211, 0.8827, 0.1993]], "relaxed_in": "r²SCAN+rVV10", "starting_structure": "a calculated one from the Alexandria database", "slab": {"atoms": 48, "thickness_A": 14.8, "surface_cell": {"a": 9.46, "b": 10.9, "gamma": 89.5}}}, "ground_state": {"method": "r²SCAN+rVV10", "program": "dft", "energy_above_hull_meV_per_atom": 67, "magnetic_order": "none"}, "notes_on_the_results": {"notes": ["More than 3.5 Å below the face, neighbouring atoms move 0.9 Å against each other as the slab relaxes, so it may no longer be a piece of this crystal. So its figures are unreliable, and none is given as a value.", "The remaining notes are on the crystal's structure and ground state.", "The crystal's relaxation moved far from the starting structure."], "on_the_method": {"known_error": "None applies, since it gives no value."}}, "run_times": {"this_property": ["The learned potential PET-OMat, first guess at the structure, which DFT may not use (8 atoms): 11 s on 4 vCPUs (AMD EPYC).", "The learned potential PET-OMat, screening and relaxations of candidate slabs, 2 runs (at most 128 atoms): 2.0 min (1 face) and 5.8 min (14 faces) on 16 vCPUs (AMD EPYC).", "r²SCAN+rVV10 single point, 14 runs: from 9 s (16 atoms, 30 k-points) to 7.3 min (80 atoms, 30 k-points, cell with vacuum) on 16 vCPUs, summing to 31 min.", "r²SCAN+rVV10 single point (8 atoms, 72 k-points): 32 s on 4 vCPUs (Intel Xeon).", "r²SCAN+rVV10 relaxation in a fixed cell, 4 runs (cell with vacuum): from 98 s (48 atoms, 4 k-points, 18 steps) to 5.4 min (80 atoms, 12 k-points, 10 steps) on 16 vCPUs (AMD EPYC), summing to 14 min.", "r²SCAN+rVV10 single point with band energies (80 atoms, 30 k-points, bands at 14 k-points, cell with vacuum): 5.2 min on 16 vCPUs (AMD EPYC).", "r²SCAN+rVV10 single point with band energies, 2 runs (8 atoms, bands at 1 k-point): 19 s (32 k-points) and 35 s (80 k-points) on 4 vCPUs (Intel Xeon).", "HSE06 single point with band energies (8 atoms, 80 k-points, bands at 6 k-points): 43 s on 32 vCPUs (AMD EPYC).", "HSE06 single point (48 atoms, 6 k-points, cell with vacuum): 18 min on 16 vCPUs (Intel Xeon).", "Together these used 21 vCPU-hours.", "These runs were for 3 cuts of its faces together."]}}